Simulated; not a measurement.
{"formula": "Cs2Cu3CrF12", "space_group": "R-3m", "property": "relaxed structure and formation energy", "method": {"name": "r²SCAN+U (U = 3 eV on Cu and 1 eV on Cr)", "program": "dft", "known_error": "On oxides, oxysalts and halides of mono- and divalent Cu in our tests, each left out of the fit of its elements' energies, it missed measured formation enthalpies by 0.02 eV per atom on average. Its competing phases and elements may have used any of our builds. Put on one zero, their energies agreed within 0.13 meV per atom in nine of ten, but about one magnetic run in fifty ended in another state."}, "notes": ["A learned potential took the relaxation's first steps, and DFT finished it. No distortion of lower symmetry was looked for, except any that an order of spins or orbitals brings, so the crystal may be unstable against one.", "The hull is built from a list of measured and predicted phases of these elements, in the same method. Most of those were relaxed by a learned potential and then loosely by DFT, which in a few left the potential's cell as it was.", "The energies of the metals with a U, and of O₂, F₂ and Cl₂, each have a shift that is fitted to measured formation enthalpies.", "In our tests on fluorides of Cr and Co, the method favoured the metal's higher valence by about 0.2 eV per metal atom, which bears on the energy above the hull.", "A label such as F1 counts that element's sites, in the structure's order.", "The formation energy is relative to bcc Cs, Cu's fitted energy, Cr's fitted energy and F₂'s fitted energy.", "Our list of phases has no other structure of this formula, so none was compared.", "In our tests on five chlorides and bromides, the gap in r²SCAN with a U was up to 1.5 eV too narrow. We have tested no fluoride, whose gap may be several eV too narrow.", "r²SCAN+U can choose the wrong magnetic order, or give one to a crystal that really has none."], "caution": "Some of these results are doubtful; see the notes after them.", "structure": {"cell": {"a": 7.053, "c": 19.555}, "sites": [["Cs", "6c", 0, 0, 0.3849], ["Cu", "9d", 0.5, 0, 0.5], ["Cr", "3a", 0, 0, 0], ["F", "18h", 0.1235, 0.8765, 0.9469], ["F", "18h", 0.1305, 0.8695, 0.1889]], "relaxed_in": "r²SCAN+U (U = 3 eV on Cu and 1 eV on Cr)", "before_relaxation": {"source": "a guess, made by putting other elements into another crystal's structure, and relaxing or resizing it with learned potentials", "space_group": "R-3m", "cell": {"a": 7.121, "c": 18.304}, "sites": [["Cs", "6c", 0, 0, 0.3779], ["Cu", "9d", 0.5, 0, 0.5], ["Cr", "3a", 0, 0, 0], ["F", "18h", 0.1277, 0.8723, 0.9433], ["F", "18h", 0.1295, 0.8705, 0.1881]]}}, "values": {"formation_energy_eV_per_atom": -2.439, "energy_above_hull_meV_per_atom": 0, "band_gap_eV": 1.03, "gap_is_direct": false, "least_direct_gap_eV": 1.13, "density_g_per_cm3": 4.35, "volume_Å3_per_atom": 15.6, "magnetic_order": "ferrimagnetic", "kind_of_order_is_decided_in_this_method": true, "net_moment_μB_per_formula_unit": 1.0, "dimensions_of_bonding": 3, "is_polar": false, "nearest_neighbours_Å": {"Cr–F": 1.83, "Cu–F": 1.91, "Cs–F": 3.07}, "neighbours": {"Cs": "15 F at 3.07 to 3.65 Å [3 more F at 4.15 Å]", "Cu": "6 F (4 at 1.91 and 2 at 2.28 Å) [CuF₆ octahedron, uneven bonds, angles 86 to 94°]", "Cr": "6 F at 1.83 Å [CrF₆ octahedron]", "F1": "1 Cr at 1.83 Å, 1 Cu at 2.28 Å (Cr–F–Cu 138°) and 3 Cs (1 at 3.28 and 2 at 3.57 Å)", "F2": "2 Cu at 1.91 Å (135° apart) and 1 Cs at 3.07 Å"}, "shortest_distances_of_other_pairs_Å": {"Cu–Cu": 3.53, "Cu–Cr": 3.84}, "lowest_mixture_of_other_formulas": [{"formula": "CuF2", "space_group": "P2_1/c", "share_of_atoms": 0.5, "formation_energy_eV_per_atom": -1.878, "structure_is_from": "the Materials Project"}, {"formula": "Cs2CrF6", "space_group": "Fm-3m", "share_of_atoms": 0.5, "formation_energy_eV_per_atom": -2.993, "structure_is_from": "the Materials Project"}], "energy_above_that_mixture_meV_per_atom": -3}, "notes_on_the_results": {"notes": ["Through its 6 F, Cu shares corners with 4 Cu (Cu–F–Cu 135°) and 2 Cr. Through its 6 F, Cr shares corners with 6 Cu. That count leaves out Cs.", "In its magnetic order, a distortion strains the crystal by up to 0.2% and shifts atoms by up to 0.01 Å, which is averaged out in the structure that is given.", "Occupations of the d shells' natural orbitals, out of 1 for each spin, with U = 1 eV on Cr and 3 eV on Cu: Cu, majority 1.00 × 2, 0.99 × 3 and minority 1.00 × 2, 0.99, 0.98, 0.22; Cr, majority 0.97 × 2, 0.34, 0.33, 0.29 and minority 0.28 × 2, 0.18, 0.15 × 2.", "The electrons with a U may settle in several states, and this is the lowest that a search found in this cell.", "The band gap is indirect, from Γ to the zone-boundary point k = (0, 0, 1.5). Both edges of the gap belong to the majority spin. The least direct gap within one spin lies at a point near k = (0, 0.04, 0.83). Here k is in the reciprocal axes of the conventional cell."]}, "run_times": {"relaxation_and_ground_state": ["The learned potential PET-OMat, first guess at the structure, which DFT may not use (18 atoms): 8 s on 4 vCPUs (AMD EPYC).", "r²SCAN+U single point, 3 runs (18 atoms): from 42 s (50 k-points, spin-polarised) to 3.1 min (48 k-points, light settings) on 4 vCPUs (Intel Xeon), summing to 4.8 min.", "r²SCAN+U single point (36 atoms, 81 k-points, spin-polarised): 16 min on 16 vCPUs (Intel Xeon).", "r²SCAN+U search for the lowest filling of the orbitals, 3 runs (18 atoms, 2×2×2 k-mesh, spin-polarised, light settings): 32 s to 15 min each on 4 vCPUs (Intel Xeon), summing to 18 min.", "r²SCAN+U single point, 10 runs (18 atoms, spin-polarised): from 19 s (3×3×3 k-mesh, light settings) to 74 s (48 k-points, light settings) on 4 vCPUs (Intel Xeon), summing to 6.3 min.", "r²SCAN+U single point, 7 runs (spin-polarised): from 27 s (18 atoms, 6×6×6 k-mesh) to 66 s (18 atoms, 135 k-points) on 16 vCPUs, summing to 5.2 min.", "r²SCAN+U relaxation, 7 runs (spin-polarised): from 12 s (18 atoms, 36 k-points, 4 steps) to 2.8 min (36 atoms, 72 k-points, 2 steps) on 16 vCPUs, summing to 8.3 min.", "r²SCAN+U relaxation (36 atoms, 32 k-points, spin-polarised, 10 steps): 16 min on 32 vCPUs (Intel Xeon).", "r²SCAN+U single point with band energies, 3 runs (18 atoms, 135 k-points, spin-polarised): from 24 s (bands at 30 k-points) to 39 s (bands at 15 k-points) on 16 vCPUs (Intel Xeon), summing to 96 s.", "Together these used 19 vCPU-hours."]}}